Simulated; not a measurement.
{"formula": "TaNb14Zn", "space_group": "P4/mmm", "property": "electric field gradients and quadrupole couplings", "method": {"name": "r²SCAN", "program": "dft", "known_error": "In our tests on 74 crystals, 83 quadrupole couplings of various elements lay typically 10% from the measured ones, and within 25% four times in five, though small ones can be far off."}, "notes": ["Spin–orbit coupling is left out, which can move the gradients at and beside Ta. In our tests it moved some heavy elements' by next to nothing, and Bi's in Bi₂Se₃ by over half."], "caution": "Some of these results are doubtful; see the notes after them.", "structure": {"cell": {"a": 6.585, "c": 6.583}, "sites": [["Ta", "1a", 0, 0, 0], ["Nb", "1b", 0, 0, 0.5], ["Nb", "1d", 0.5, 0.5, 0.5], ["Nb", "2e", 0, 0.5, 0.5], ["Nb", "2f", 0, 0.5, 0], ["Nb", "8r", 0.2475, 0.2475, 0.2533], ["Zn", "1c", 0.5, 0.5, 0]], "relaxed_in": "r²SCAN", "starting_structure": "a calculated one from the Alexandria database"}, "values": {"sites": null}, "ground_state": {"method": "r²SCAN", "program": "dft", "energy_above_hull_meV_per_atom": 26, "magnetic_order": "none"}, "notes_on_the_results": {"notes": ["The gradients are for atoms at rest. Vzz is the tensor's principal value of largest size, in 10²¹ V/m², and η its asymmetry. C_Q is the size of eQVzz/h, for ⁹³Nb, which has spin 9/2 and Q = −320 mb (Stone, IAEA, INDC(NDS)-0833, 2021). A site's number counts its element's sites in the structure's order. None is given as a value, since a gradient at Nb didn't settle.", "The gradient at Nb1 didn't settle, since its Vzz of about −0.36 changes by 0.13 on a coarser mesh of k-points.", "At Nb2, Vzz = +12.6 along c and η = 0, so ⁹³Nb has C_Q = 97.5 MHz and its highest NQR line at 16.3 MHz.", "The gradient at Nb3 didn't settle, since its Vzz of about −0.53 changes by 0.26 on a coarser mesh of k-points.", "At Nb4, Vzz = +12.7 at right angles to c and η = 0.07, so ⁹³Nb has C_Q = 98.2 MHz and its highest NQR line at 16.4 MHz.", "At Nb5, Vzz = +2.98 along its bonds to Nb and Zn and η = 0.24, so ⁹³Nb has C_Q = 23.1 MHz and its highest NQR line at 3.83 MHz.", "By Löwdin's projections, Nb2's d orbitals hold 4.44 electrons, and dxy + dx²−y² − (dxz + dyz)/2 − dz² is +0.05, with z along the axis of Vzz; Nb4's d orbitals hold 4.41 electrons, and dxy + dx²−y² − (dxz + dyz)/2 − dz² is +0.04, with z along the axis of Vzz; Nb5's d orbitals hold 4.37 electrons, and dxy + dx²−y² − (dxz + dyz)/2 − dz² is +0.12, with z along the axis of Vzz. These counts move charge from anions to cations, so they compare only between sites with like neighbours, and to about 0.03 electron. A positive imbalance makes Vzz more positive, but uneven p orbitals, which aren't counted, often outweigh it.", "Vzz at other sites: Ta +1.77, Zn −0.09. Vzz at Ta is unsure, since it changes much with the k-points.", "At another element's site that isn't called unsure, a coarser mesh of k-points may change the gradient by up to a quarter, or by 0.04 × 10²¹ V/m² where it is small."]}, "run_times": {"this_property": ["r²SCAN single point with electric field gradients (16 atoms, 640 k-points): 18 s on 16 vCPUs (Intel Xeon).", "r²SCAN single point with electric field gradients (16 atoms, 320 k-points): 43 s on 4 vCPUs (Intel Xeon).", "r²SCAN single point (16 atoms, 686 k-points): 32 s on 16 vCPUs (Intel Xeon).", "Together these used 16 vCPU-minutes."]}}